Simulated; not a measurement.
{"material": "amorphous Al₇₃Zr₁₀Si₉Li₈ oxide", "family": "silicate glasses and oxynitrides", "design": {"base": "Al", "second": "Si", "second_percent": 9, "third": "Li", "third_percent": 8, "fourth": "Zr", "fourth_percent": 10, "nitrogen": 0}, "nominal_atomic_percent": {"Al": 29.03, "Li": 3.18, "O": 60.24, "Si": 3.58, "Zr": 3.98}, "method": "One cell of this glass, which learned potentials quenched from the melt and DFT then relaxed. One cell's values scatter about the glass's. Springs kept the hot anions from pairing. So fast a quench leaves more disorder than a real glass has, and the composition may really crystallise or unmix. VASP then calculated the cells in r²SCAN+rVV10 at one k-point, without spin. A cell counts as relaxed if no force is over 0.15 eV/Å. A learned potential proposes how the ions follow a strain or a field, and directions in which it slides are pinned. That can leave one cell's modulus a fifth too high. The moduli are Voigt's averages, an upper bound. Neighbours are counted within 1.32 times the cation's usual distance to its three nearest anions, and their means are over the cations. The mean bond length averages each kind of bond's median. The formation energy is from the elements' crystals and molecules, whose runs had their own cutoff and k-meshes, with no correction. The electrons' responses are plain r²SCAN's. The spectrum is of independent electrons on a finer mesh, with the empty bands raised by HSE06's shift. Tauc's line is fitted where α is 30,000 to 200,000 per cm, and no gap is given where it ends well below the cells' lowest transitions. The index is at 633 nm, from ε∞ in a finite field, with that spectrum's dispersion.", "check_against_measurements": {"summary": "Against measurements on dense films and bulk glasses of oxides and oxynitrides, this method's mean error, and its root-mean-square error in a change, were: density 1% low and 5% (45 cases); Young's modulus 18% low and 21% (29 cases); index 1% high and 3% (34 cases); dielectric constant κ 3% low and 37% (76 cases); Tauc gap 13% low and 23% (31 cases, and 1 with no value). Over amorphous materials of all sorts, they were 1% high and 2% for 50 bond lengths, and 1% high and 13% for 53 coordination numbers. No formation energy or thermal conductivity was compared.", "properties": {"density": {"bar": "met", "least_change_taken_as_resolved": "12%"}, "Young's modulus": {"bar": "missed, with an error in a change of 21% (23% among films), against a bar of 11% and 64% for predicting no change", "least_change_taken_as_resolved": "26%"}, "refractive index": {"bar": "missed, with an error in a change of 4.1% among films, against a bar of 3.5% and 19% for predicting no change", "least_change_taken_as_resolved": "7%"}, "dielectric constant κ": {"bar": "missed, with an error in a change of 37% (45% among films), against a bar of 15% and 90% for predicting no change", "least_change_taken_as_resolved": "45%"}, "Tauc gap": {"bar": "missed, with an error in a change of 23%, against a bar of 9% and 39% for predicting no change", "least_change_taken_as_resolved": "26%"}, "mean bond length": {"bar": "missed, with an error in a change of 2.7% among films, against a bar of 2% and 22% for predicting no change", "least_change_taken_as_resolved": "4%"}, "mean coordination number": {"bar": "missed, with an error in a change of 13% (15% among films), against a bar of 10% and 69% for predicting no change", "least_change_taken_as_resolved": "17%"}}}, "atoms_in_the_cell": {"Al": 29, "Li": 3, "O": 61, "Si": 4, "Zr": 4}, "density_g_per_cm3": 3.347, "youngs_modulus_gpa": 134.203, "mean_coordination": 4.675, "mean_bond_length_angstrom": 1.855, "formation_energy_ev_per_atom": -3.197, "static_dielectric_constant": 9.49, "refractive_index": 1.721, "tauc_gap_ev": 5.595, "bulk_modulus_gpa": 100.698, "shear_modulus_gpa": 52.51, "electronic_dielectric_constant": 2.911, "hse06_gap_between_levels_at_gamma_ev": 5.729, "failures": [], "structure_from_the_learned_potential": {"cubic_cell_side_angstrom": 10.394, "positions_angstrom": {"Al": [[0.219, 0.398, 7.128], [3.162, 2.391, 4.659], [1.772, 4.112, 6.97], [5.343, 0.24, 5.525], [4.286, 1.831, 10.125], [9.144, 4.276, 7.594], [2.588, 3.26, 1.561], [0.271, 5.1, 1.53], [8.886, 7.112, 5.91], [3.879, 6.707, 7.707], [6.826, 3.259, 8.568], [1.162, 8.99, 1.118], [0.974, 7.056, 9.594], [8.982, 2.208, 4.621], [5.98, 6.82, 0.064], [4.151, 4.345, 9.044], [6.591, 0.185, 9.941], [2.481, 4.96, 4.128], [10.137, 5.194, 4.63], [4.829, 9.617, 8.029], [8.496, 5.504, 0.086], [5.388, 4.111, 1.138], [7.141, 8.608, 3.71], [8.101, 1.276, 7.302], [3.635, 8.401, 0.019], [2.76, 1.478, 7.609], [9.991, 8.239, 3.682], [8.907, 10.364, 1.617], [7.153, 9.036, 6.789]], "Li": [[0.914, 2.711, 9.419], [9.738, 2.829, 1.945], [2.423, 7.28, 2.623]], "O": [[8.965, 6.546, 4.007], [5.432, 3.905, 7.545], [0.666, 7.881, 2.357], [6.313, 3.298, 2.401], [8.074, 9.863, 0.18], [5.982, 0.753, 1.619], [0.22, 7.553, 5.399], [9.077, 10.192, 7.866], [2.314, 7.258, 0.269], [0.13, 9.838, 4.225], [8.356, 1.654, 1.578], [7.978, 8.553, 5.259], [6.37, 5.531, 1.244], [8.095, 4.469, 9.125], [2.826, 9.623, 1.039], [5.351, 8.863, 6.373], [2.922, 5.139, 7.965], [1.339, 9.572, 6.642], [1.311, 4.865, 5.468], [4.813, 0.27, 9.601], [10.337, 1.972, 3.513], [0.381, 3.852, 7.995], [10.286, 5.897, 10.336], [0.317, 0.127, 1.725], [3.696, 4.372, 0.69], [0.909, 5.342, 3.141], [8.882, 4.825, 1.684], [8.921, 3.94, 4.192], [5.676, 9.56, 3.958], [0.819, 7.239, 7.888], [5.19, 8.195, 0.73], [0.958, 3.535, 0.992], [9.56, 1.459, 6.126], [1.232, 1.112, 8.364], [7.488, 1.508, 3.951], [2.863, 7.434, 6.259], [4.954, 6.016, 9.209], [7.196, 1.534, 8.92], [5.021, 6.211, 6.38], [6.887, 0.416, 6.366], [2.241, 2.443, 6.232], [6.333, 7.026, 3.665], [2.758, 3.448, 3.279], [3.875, 4.047, 5.359], [5.569, 3.21, 9.985], [3.783, 8.321, 8.622], [4.554, 1.347, 4.392], [8.185, 7.647, 7.449], [3.318, 2.643, 8.894], [9.231, 5.446, 6.303], [0.161, 8.626, 10.071], [2.298, 0.93, 3.54], [3.306, 8.814, 3.58], [3.558, 6.21, 3.663], [6.427, 4.561, 4.968], [6.589, 9.288, 8.577], [8.505, 9.022, 2.704], [7.947, 3.052, 7.133], [7.729, 7.057, 10.146], [3.53, 1.795, 1.282], [4.147, 0.545, 7.016]], "Si": [[1.354, 7.989, 6.535], [6.975, 1.789, 2.449], [0.73, 0.596, 3.336], [5.234, 4.618, 6.044]], "Zr": [[7.378, 5.196, 3.337], [4.494, 7.623, 4.662], [4.037, 0.033, 2.668], [8.745, 8.586, 9.156]]}}, "structure_relaxed_by_dft": {"cubic_cell_side_angstrom": 10.383, "positions_angstrom": {"Al": [[0.217, 0.394, 7.118], [3.155, 2.382, 4.661], [1.766, 4.11, 6.974], [5.34, 0.243, 5.52], [4.278, 1.832, 10.116], [9.127, 4.274, 7.584], [2.581, 3.256, 1.564], [0.274, 5.104, 1.526], [8.873, 7.107, 5.904], [3.884, 6.7, 7.699], [6.815, 3.256, 8.56], [1.165, 8.991, 1.113], [0.983, 7.045, 9.581], [8.971, 2.216, 4.622], [5.973, 6.814, 0.07], [4.142, 4.344, 9.043], [6.583, 0.189, 9.941], [2.484, 4.949, 4.13], [10.138, 5.199, 4.626], [4.826, 9.61, 8.02], [8.492, 5.498, 0.085], [5.375, 4.109, 1.138], [7.138, 8.603, 3.701], [8.092, 1.28, 7.295], [3.635, 8.39, 0.018], [2.754, 1.472, 7.608], [9.982, 8.225, 3.675], [8.905, 10.353, 1.61], [7.15, 9.03, 6.784]], "Li": [[0.893, 2.698, 9.429], [9.738, 2.833, 1.941], [2.42, 7.245, 2.601]], "O": [[8.958, 6.543, 3.998], [5.421, 3.894, 7.541], [0.667, 7.88, 2.346], [6.299, 3.292, 2.394], [8.068, 9.853, 0.176], [5.982, 0.744, 1.605], [0.223, 7.535, 5.385], [9.062, 10.176, 7.853], [2.321, 7.242, 0.271], [0.111, 9.827, 4.223], [8.351, 1.653, 1.569], [7.97, 8.546, 5.251], [6.347, 5.536, 1.264], [8.081, 4.469, 9.111], [2.825, 9.621, 1.021], [5.346, 8.851, 6.366], [2.915, 5.139, 7.958], [1.341, 9.566, 6.617], [1.313, 4.866, 5.47], [4.807, 0.275, 9.584], [10.327, 1.973, 3.52], [0.371, 3.841, 7.988], [10.276, 5.895, 10.323], [0.322, 0.134, 1.727], [3.683, 4.366, 0.682], [0.916, 5.347, 3.137], [8.873, 4.822, 1.681], [8.924, 3.943, 4.188], [5.675, 9.555, 3.954], [0.815, 7.239, 7.878], [5.194, 8.2, 0.727], [0.957, 3.538, 0.989], [9.554, 1.464, 6.124], [1.23, 1.092, 8.366], [7.482, 1.511, 3.946], [2.866, 7.421, 6.246], [4.951, 6.012, 9.203], [7.197, 1.535, 8.917], [5.02, 6.201, 6.371], [6.881, 0.417, 6.364], [2.231, 2.439, 6.234], [6.331, 7.019, 3.668], [2.738, 3.433, 3.283], [3.866, 4.037, 5.352], [5.559, 3.211, 9.974], [3.777, 8.311, 8.609], [4.551, 1.345, 4.385], [8.17, 7.636, 7.443], [3.308, 2.644, 8.885], [9.223, 5.442, 6.295], [0.168, 8.618, 10.058], [2.297, 0.919, 3.556], [3.303, 8.799, 3.559], [3.571, 6.188, 3.658], [6.425, 4.536, 4.963], [6.581, 9.281, 8.569], [8.497, 9.01, 2.692], [7.93, 3.054, 7.118], [7.719, 7.045, 10.139], [3.531, 1.796, 1.289], [4.141, 0.545, 7.004]], "Si": [[1.356, 7.979, 6.521], [6.969, 1.789, 2.441], [0.728, 0.594, 3.342], [5.23, 4.605, 6.038]], "Zr": [[7.367, 5.196, 3.336], [4.492, 7.616, 4.653], [4.038, 0.04, 2.667], [8.736, 8.572, 9.151]]}}, "run_times": ["melt and quench on the learned potential PET-MAD-S 1.6 (with VASP's single points, to correct its pressure), 6 runs (98 to 102 atoms): 5,940 to 7,756 s each on 4 vCPUs (AMD EPYC).", "r²SCAN+rVV10 relaxation in VASP, 6 runs (98 to 102 atoms): 211 to 524 s each on 16 vCPUs (AMD EPYC, Intel Xeon).", "r²SCAN response to a field in VASP, 4 runs (98 to 102 atoms): 979 to 1,784 s each on 16 vCPUs (AMD EPYC, Intel Xeon).", "r²SCAN+rVV10 force constants in VASP, 4 runs (98 to 102 atoms): 381 to 562 s each on 16 vCPUs (AMD EPYC, Intel Xeon).", "r²SCAN+rVV10 elastic constants in VASP, 6 runs (98 to 102 atoms): 528 to 1,093 s each on 16 vCPUs (AMD EPYC, Intel Xeon).", "HSE06 levels in VASP, 4 runs (98 to 102 atoms): 147 to 168 s each on 16 vCPUs (AMD EPYC, Intel Xeon).", "r²SCAN optical spectrum in VASP, 4 runs (98 to 102 atoms): 330 to 810 s each on 16 vCPUs (AMD EPYC, Intel Xeon)."]}